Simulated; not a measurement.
{"formula": "Sr2MgWO6", "space_group": "I4/m", "property": "point defect", "of": {"defect": "Mn on Mg's site"}, "method": {"name": "DD-RSH-CAM supercell at one k-point, with the atoms held where r²SCAN left them after a search in PBEsol, and corrected for its size", "program": "VASP 6.6.1, with our DFT code for the band gap and the permittivities, and pydefect 0.10.1 for the correction", "known_error": "Only four levels of V to Ni in semiconductors were checked, which were 0.5 eV from measured ones on average and up to 1.2."}, "notes": ["Charges from +5 to −1 were calculated, in a supercell of 60 atoms whose images lie 9.7 Å apart. There, at one mean-value k-point, away from Γ, VASP relaxed 34 defect structures with PBEsol, and then, with r²SCAN, the best at each charge that the defect held. A relaxation stops, often at its first step in the second functional, once it is predicted to gain under 4 meV more in the first or 8 meV in the second, and that gain is counted. One that runs out of steps may have up to 50 meV left. The size correction (after Kumagai and Oba) uses a static permittivity of 19 to 22 by axis.", "Only the nearest neighbours are listed, so longer bonds may be left out.", "The remaining notes are on the crystal's structure and ground state.", "In a wide-gap oxide of Ti, V, Nb, Ta, Mo or W, the gap in r²SCAN is typically 0 to 15% below the measured edge of absorption, by our tests."], "caution": "Some of these results are doubtful; see the notes after them.", "structure": {"cell": {"a": 5.57, "c": 7.971}, "sites": [["Sr", "4d", 0, 0.5, 0.25], ["Mg", "2a", 0, 0, 0], ["W", "2b", 0, 0, 0.5], ["O", "4e", 0, 0, 0.259], ["O", "8h", 0.2238, 0.2946, 0]], "relaxed_in": "r²SCAN", "starting_structure": "a calculated one from the Materials Project"}, "values": {"host_band_gap_eV": 5.75, "stable_charges": null, "transition_levels": [{"charges": "+4/+3", "above_valence_band_eV": null, "below_conduction_band_eV": null}, {"charges": "+3/+2", "above_valence_band_eV": null, "below_conduction_band_eV": null}, {"charges": "+2/+1", "above_valence_band_eV": null, "below_conduction_band_eV": null}, {"charges": "+1/0", "above_valence_band_eV": null, "below_conduction_band_eV": null}]}, "ground_state": {"method": "r²SCAN", "program": "our DFT code", "energy_above_hull_meV_per_atom": 0, "magnetic_order": "none"}, "notes_on_the_results": {"notes": ["VASP then ran DD-RSH-CAM on seven of the defect's structures and on the perfect cell, with the atoms held. Those are the states that were stable in r²SCAN or might become so, with any other spin that lay lowest in PBEsol but that neither of the two could hold, and the hybrid hasn't tested any other charge. The valence-band top is the perfect cell's highest level, moved by r²SCAN's step from its k-point to the true top, and the gap of 5.8 eV is DD-RSH-CAM's by our DFT code. These values leave out spin–orbit coupling, which narrows the ground state's gap by 0.02 eV. DD-RSH-CAM's share of exact exchange falls from 100% at short range to 25% at long range, which is the inverse of the crystal's electronic permittivity, and is half way between at 0.3 Å. Where a band edge is made of d levels whose shell isn't full, DD-RSH-CAM's gap can be far too wide: by 1 to 3 eV in the monoxides from MnO to NiO (Liu et al., 2020, J. Phys.: Condens. Matter 32, 015502). In our tests it is 0.7 eV too wide in TiO₂, whose shell is empty, and in LiCoO₂, whose cobalt has no moment, it is 6.5 eV where HSE06 gives 4.2.", "As the Fermi level rises through the gap, the defect's charge seems to go from +4 to +3, then +2, then +1, then 0. (+4/+3) isn't settled, and came out 0.29 eV above the valence-band top and 5.47 eV below the conduction-band bottom. (+3/+2) isn't settled, and came out 0.82 eV above the valence-band top and 4.93 eV below the conduction-band bottom. (+2/+1) isn't settled, and came out 1.97 eV above the valence-band top and 3.78 eV below the conduction-band bottom. (+1/0) isn't settled, and came out 2.95 eV above the valence-band top and 2.80 eV below the conduction-band bottom. No negative state was found to be stable in the gap.", "Counting from the valence-band top, the study from r²SCAN's energies, in HSE06's gap of 4.5 eV, has (+5/+3) at 0.33 eV; (+3/+2) at 0.57 eV; (+2/+1) at 2.70 eV; (+1/0) at 2.98 eV. That puts (+5/+3) 4.13 eV, (+3/+2) 3.88 eV, (+2/+1) 1.75 eV and (+1/0) 1.47 eV below HSE06's conduction-band bottom. Not all of that study's levels are settled.", "At a charge of +3, with two unpaired electrons and 70% of the atoms' spin on one Mn, it has 6 O at 1.87 to 1.95 Å, where Mg had 6 O at 2.06 Å. At a charge of +2, with three unpaired electrons and 90% of the atoms' spin on one Mn, it has 6 O at 1.91 to 1.95 Å, where Mg had 6 O at 2.06 Å. At a charge of +4, with one unpaired electron and 57% of the atoms' spin on one Mn, it has 6 O at 1.88 to 1.96 Å, where Mg had 6 O at 2.06 Å. At a charge of +1, with four unpaired electrons and 95% of the atoms' spin on one Mn, it has 6 O at 1.94 to 2.12 Å, where Mg had 6 O at 2.06 Å. At a charge of 0, with five unpaired electrons and 95% of the atoms' spin on one Mn, it has 6 O at 2.10 Å, where Mg had 6 O at 2.06 Å.", "At a charge of +3, DD-RSH-CAM leaves a force of 3.7 eV/Å, net of any in the perfect cell, on an atom, so that state might gain up to some tenths of an eV by relaxing.", "Where Mn has a partly filled d or f shell, its levels are less sure, since its structures and spins come from semilocal functionals, and a hybrid too can misplace such a shell. At a charge of +4 the host's own atoms have taken moments in the hybrid, which the runs without spin lack. That can make it far too stable, so these levels and energies can't be trusted. That near the valence-band top, and at so high a charge, (+4/+3) may not lie in the gap at all, given the error of the correction for the cell's size. Not every starting structure settled in the search for a distortion that traps an electron at a charge of +5, so a lower state at a charge of +4 may have been missed."]}, "run_times": {"this_property": ["Our DFT code, r²SCAN DFPT permittivity and Born charges with their ground state (10 atoms, 4×4×4 k-mesh, further k-points of its own for the field's response): 18 s on 4 vCPUs (AMD EPYC).", "Our DFT code, RPA@r²SCAN dielectric matrix at one q-point with its ground state (10 atoms, 4 k-points, 1,110 empty bands, 150 eV screening cutoff): 10 s on 16 vCPUs (AMD EPYC).", "Our DFT code, DD-RSH-CAM single point (10 atoms, 4×4×4 k-mesh): 18 s on 16 vCPUs (AMD EPYC).", "Our DFT code, DD-RSH-CAM's screened stand-in single point with band energies (10 atoms, 4×4×4 k-mesh, bands at 5 k-points): 45 s on 16 vCPUs (AMD EPYC).", "Our DFT code, HSE06 single point with band energies (10 atoms, 4×4×4 k-mesh, bands at 5 k-points): 20 s on 16 vCPUs (AMD EPYC).", "Our DFT code, r²SCAN single point with band energies (10 atoms, 6×6×6 k-mesh, bands at 4 k-points): 6 s on 4 vCPUs (AMD EPYC).", "Our DFT code, r²SCAN DFPT Γ-point phonons, permittivity and Born charges with their ground state (10 atoms, 4×4×4 k-mesh, further k-points of its own for the field's response): 9 s on 16 vCPUs (AMD EPYC).", "pydefect, finite-size charge corrections, 52 runs: 2 to 4 s each on 4 vCPUs, summing to 2.2 min.", "Its runs, timed or not, include those on the perfect crystal, and the semilocal search for the defect's structures."]}}